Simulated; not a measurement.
{"formula": "Ba2Pd2GaAl", "space_group": "Ibam", "property": "plasma frequency and Fermi velocity", "method": {"name": "r²SCAN+rVV10", "program": "The DFT code and BoltzTraP2 26.3.1", "known_error": "In our tests on 28 metals, its plasma frequencies missed the measured ones by 13% in the median and were mostly too high, most of all in the magnets Fe and FeSn, at 1.7 and 2.6 times the measured."}, "notes": ["BoltzTraP2 interpolated the bands from 2155 irreducible k-points. The sums over the Fermi surface are at 300 K, without spin–orbit coupling. The plasma frequency is Drude's, unscreened. All electrons are taken to have one mean free path λ, which isn't calculated. Correlations that make electrons heavier are left out."], "structure": {"cell": {"a": 6.097, "b": 17.101, "c": 6.168}, "sites": [["Ba", "8j", 0.2463, 0.1609, 0], ["Pd", "8j", 0.2443, 0.4213, 0], ["Ga", "4a", 0, 0, 0.25], ["Al", "4b", 0.5, 0, 0.25]], "relaxed_in": "r²SCAN+rVV10", "starting_structure": "a calculated one from the Alexandria database"}, "values": {"plasma_frequency_eV": 4.04, "rms_fermi_velocity_1e5_m_per_s": 5.16, "resistivity_times_mean_free_path_1e-16_ohm_m2": 16.2, "lowest_plasma_frequency_eV": 1.75, "highest_plasma_frequency_eV": 4.8, "resistivity_times_mean_free_path_along_best_axis_1e-16_ohm_m2": 11.7, "resistivity_times_mean_free_path_along_worst_axis_1e-16_ohm_m2": 69.9}, "ground_state": {"method": "r²SCAN+rVV10", "program": "dft", "energy_above_hull_meV_per_atom": 91, "magnetic_order": "none"}, "notes_on_the_results": {"notes": ["The plasma frequency is 4.80 eV along a, 4.79 along c and 1.75 along b, with a root mean square of 4.04. On their own k-mesh, these sums have 0.63 states per eV and atom at the Fermi level.", "The resistivity times λ is 11.7 × 10⁻¹⁶ Ω m² along a, 11.7 along c and 69.9 along b, with a harmonic mean of 16.2."]}, "run_times": {"this_property": ["r²SCAN+rVV10 single point with band energies, 10 runs (12 atoms, 147 k-points): from 10 s (bands at 48 k-points) to 46 s (bands at 1,077 k-points) on 16 vCPUs, summing to 5.2 min.", "BoltzTraP2, band interpolation and Boltzmann transport, 5 runs (12 atoms, 7 bands): from 2 s (48 irreducible k-points) to 24 s (2,155 irreducible k-points) on 4 vCPUs (AMD EPYC), summing to 38 s.", "Together these used 85 vCPU-minutes."]}}